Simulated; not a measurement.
{"formula": "Tl3DySb2S6", "space_group": "C2/m", "property": "orbital make-up of the electronic states", "method": {"name": "r²SCAN+rVV10, with Löwdin's projections of the states", "program": "our DFT code", "known_error": "In our tests on 61 crystals, our DFT code and VASP agreed within 0.05 eV on a centre and 1 point on a share nine times in ten, but another choice of orbitals often changes a share by 10 to 60% of itself, and typically moves a centre by 0.1 eV, or by 0.3 for an early metal's d and 0.7 for a metal's p."}, "notes": ["Our DFT code projects the states on free atoms' orbitals, made orthogonal by Löwdin's method, and our own script averages over energy, so counts and shares are approximate.", "A shell's centre is the mean energy of the middle 80% of its filled states, over all its element's atoms, and its marks are the means around their 10% and 90% points. Its count includes its share of the bonds, so a formally empty shell has one too.", "Energies are from the valence-band top, and states are counted down to −17 eV. A shell may have gaps between its marks, so its centre is a mean and needn't be a level. Weight in a distant band can pull a mark far out, and the centre too.", "The shares of the highest filled and the lowest empty state are means over any states that are degenerate with them. Those within 0.3 eV can differ, since a flatter band nearby can outweigh that state.", "The rest of the states lies in shells that aren't named, such as most elements' outer s, or in no orbital, as between the atoms. Most metals' empty p shells aren't projected on, so their neighbours' counts and shares take in part of that weight.", "The d shell of Dy is wide enough to take in part of the neighbours' states, so its weight in the filled states can be too high.", "These states are calculated without spin–orbit coupling, which would split Sb 5p and Tl 6p.", "The remaining notes are on the crystal's structure and ground state.", "Dy is calculated as trivalent, with its 4f electrons held in the core, so their moment and levels are left out. Its PAW file is pslibrary's, regenerated with an added f projector that was set by agreement with VASP.", "Without spin–orbit coupling, a narrow gap in r²SCAN+rVV10 of a compound of Sb, Te, Hg or Tl can be too wide as well as too narrow.", "With spin–orbit coupling a gap in r²SCAN+rVV10 is usually too narrow, so it needn't be nearer the real one than the gap without.", "The ground state's values with spin–orbit coupling are our DFT code's without it, plus the changes that VASP finds in r²SCAN, since our DFT code can't add it with our PAW files that hold 4f electrons in the core."], "caution": "The crystal's structure or ground state is in some doubt; see the notes after the results.", "values": {"filled_shells": {"Tl 6s": {"electrons_per_atom": 1.9, "centre_eV": -4.49, "lower_mark_eV": -6.1, "upper_mark_eV": -1.0}, "Tl 6p": {"electrons_per_atom": 1.0, "centre_eV": null, "lower_mark_eV": null, "upper_mark_eV": -1.2}, "Dy 5d": {"electrons_per_atom": 1.8, "centre_eV": null, "lower_mark_eV": null, "upper_mark_eV": -0.5}, "Sb 5s": {"electrons_per_atom": 1.9, "centre_eV": -7.81, "lower_mark_eV": -12.8, "upper_mark_eV": -0.4}, "Sb 5p": {"electrons_per_atom": 2.2, "centre_eV": null, "lower_mark_eV": null, "upper_mark_eV": -2.6}, "S 3p": {"electrons_per_atom": 4.6, "centre_eV": -2.59, "lower_mark_eV": -5.4, "upper_mark_eV": -0.8}}, "shares_within_0.3_eV_of_the_valence_band_top_percent": {"S 3p": 62, "Sb 5s": 17, "Tl 6s": 8, "Dy 5d": 7, "Tl 6p": 4, "Sb 5p": 1, "the rest": 3}, "shares_within_0.3_eV_of_the_conduction_band_bottom_percent": {"Tl 6p": 55, "Sb 5p": 19, "S 3p": 8, "Tl 6s": 1, "the rest": 17}, "shares_of_the_highest_filled_state_percent": {"S 3p": 68, "Sb 5s": 20, "Tl 6s": 5, "Dy 5d": 4, "Tl 6p": 1, "the rest": 2}, "shares_of_the_lowest_empty_state_percent": {"Tl 6p": 57, "Sb 5p": 20, "S 3p": 4, "the rest": 18}}, "structure": {"cell": {"a": 6.932, "b": 12.007, "c": 7.722, "beta": 107.39}, "sites": [["Tl", "2a", 0, 0, 0], ["Tl", "4g", 0, 0.3342, 0], ["Dy", "2d", 0, 0.5, 0.5], ["Sb", "4h", 0, 0.1666, 0.5], ["S", "4i", 0.2351, 0, 0.7017], ["S", "8j", 0.2337, 0.3342, 0.7033]], "relaxed_in": "r²SCAN+rVV10", "starting_structure": "a calculated one from the Alexandria database"}, "ground_state": {"method": "r²SCAN+rVV10", "program": "our DFT code", "energy_above_hull_meV_per_atom": 26, "magnetic_order_without_4f_moments": "none"}, "notes_on_the_results": {"notes": ["Part of Tl 6p lies far down, among the s bands, which pull its lower mark down to −12.9 eV, and can pull its centre too, which comes out at −4.95 eV, so neither is given as a value.", "Part of Dy 5d lies far down, among the s bands, which pull its lower mark down to −12.6 eV, and can pull its centre too, which comes out at −3.93 eV, so neither is given as a value.", "Part of Sb 5p lies far down, among the s bands, which pull its lower mark down to −12.2 eV, and can pull its centre too, which comes out at −4.74 eV, so neither is given as a value.", "The remaining notes are on the crystal's structure and ground state.", "The ground state's band edges weren't searched for again with spin–orbit coupling, so its gap with that may be too wide."]}, "run_times": {"this_property": ["Our DFT code, r²SCAN+rVV10 single point with density of states (12 atoms, 100 k-points, 800-point k-mesh for the density of states): 53 s on 16 vCPUs (Intel Xeon)."]}}